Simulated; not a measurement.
{"formula": "NiAl2Se4", "space_group": "R-3m", "property": "magnetic ordering temperature, exchange couplings and magnons", "method": {"name": "r²SCAN linear response, with a classical Monte Carlo", "program": "The DFT code and UppASD 6.0.2"}, "notes": ["These values belong to the calculated collinear order, which may well not be the real one, and another order would have others.", "The spins are turned slightly, with all the electrons free to relax, and the energy is mapped on E = −Σ J e·e over pairs of unit vectors, so a positive J favours parallel spins.", "The model leaves out anisotropy, which can hold a collinear order against a small gain.", "The Curie–Weiss temperature is much rougher than an ordering temperature, and can have the wrong sign where couplings compete.", "A coupling's neighbours are the number of such pairs that an atom of its first site has, on average.", "With the same couplings, quantum spins S would have mean-field and Curie–Weiss temperatures (S + 1)/S times as large as these classical ones.", "The remaining notes are on the crystal's structure and ground state.", "Without a U, the gap in r²SCAN+rVV10 of a compound with moments on an open d shell can be several times too narrow.", "r²SCAN+rVV10 can choose the wrong magnetic order, or give one to a crystal that really has none."], "caution": "Some of these results are doubtful; see the notes after them.", "structure": {"cell": {"a": 3.778, "c": 38.196}, "sites": [["Ni", "3a", 0, 0, 0], ["Al", "6c", 0, 0, 0.2395], ["Se", "6c", 0, 0, 0.1226], ["Se", "6c", 0, 0, 0.3001]], "relaxed_in": "r²SCAN+rVV10", "starting_structure": "a calculated one from the Alexandria database"}, "values": {"neel_temperature_K": null, "mean_field_temperature_K": null, "curie_weiss_temperature_K": -156, "model_keeps_the_order": false, "magnon_bandwidth_meV": null, "mean_spins_with_what_they_induce_μB": {"Ni": 1.9}, "chief_couplings": [{"pair": "Ni–Ni", "distance_Å": 3.78, "neighbours": 2, "spins": "opposed", "J_meV": -2.3}, {"pair": "Ni–Ni", "distance_Å": 3.78, "neighbours": 2, "spins": "parallel", "J_meV": 1.6}, {"pair": "Ni–Ni", "distance_Å": 3.78, "neighbours": 2, "spins": "opposed", "J_meV": -1.26}, {"pair": "Ni–Ni", "distance_Å": 6.54, "neighbours": 2, "spins": "parallel", "J_meV": -0.63}, {"pair": "Ni–Ni", "distance_Å": 6.54, "neighbours": 2, "spins": "opposed", "J_meV": -0.4}, {"pair": "Ni–Ni", "distance_Å": 6.54, "neighbours": 2, "spins": "parallel", "J_meV": -0.1}, {"pair": "Ni–Ni", "distance_Å": 7.56, "neighbours": 6, "spins": "67% opposed", "J_meV": -5.77}]}, "ground_state": {"method": "r²SCAN+rVV10", "program": "dft", "energy_above_hull_meV_per_atom": 9, "magnetic_order": "antiferromagnetic"}, "notes_on_the_results": {"notes": ["In this calculation it is an insulator.", "All of one atom's couplings add up to: Ni +21.2 meV. In such a sum each counts as positive where it favours this order. The model fades them out between 7 and 14 Å, and each sum is of the faded ones, though the chief couplings are given whole. Pairs that the crystal's symmetry relates have different couplings in this order, which no Heisenberg model on a rigid lattice would give. One cause may be that the order strains the cell, so that the pairs' lengths differ from those listed by up to 0.07 Å. The couplings are therefore averaged, and then add up to: Ni +12.0 meV. In the model, parallel spins lie 26 meV per spin above this order, with the structure held.", "Cooled in UppASD, the model ends in a spiral or canted state, 2.7 meV per spin below this order. That gain is 30.6% of the cooled state's energy. In that state the Ni–Ni pairs at 7.56 Å that are parallel in this order have a mean cosine of −0.38, and the Ni–Ni pairs at 7.56 Å that are opposed in this order have a mean cosine of −0.56. That is for the averaged couplings. With those that were calculated, a small turn lowers this order's energy.", "In a classical Monte Carlo (UppASD) the cooled state orders at 24 K, against 67 K in mean field. Since that state isn't the collinear order that was calculated, neither of its temperatures is given as a value. Couplings from small turns may not hold so far from the calculated order, so they suggest only that turning some spins would lower it. In one direction its order has next to no stiffness, since its layers or chains are hardly coupled or since couplings cancel, and a lone layer or chain of such spins never quite orders. So the Monte Carlo's figure is only an estimate: the temperature at which the order spreads across the finite sample that was simulated, or across one of its layers. Whether and where the real crystal orders would depend on its anisotropy and on quantum fluctuations, which are left out.", "The response is on a k-mesh of 36 points, with a smearing of 0.05 eV.", "For Cr, Mn, Fe and Ni, r²SCAN's couplings are usually too strong (judging by Alaei et al., arXiv:2504.15764). Classical spins order too low, which partly hides that in the temperature.", "The remaining notes are on the crystal's structure and ground state.", "A non-collinear magnetic order, of which none was calculated, is likely to be lower.", "In its magnetic order, a distortion strains the crystal by up to 0.3% and shifts atoms by up to 0.03 Å, which is averaged out in the structure that is given."]}, "run_times": {"this_property": ["r²SCAN single point (28 atoms, 24 k-points, spin-polarised, light settings): 18 s on 16 vCPUs (AMD EPYC).", "r²SCAN single point with exchange couplings (28 atoms, 36 k-points, spin-polarised): 4.0 min on 16 vCPUs (Intel Xeon).", "UppASD, classical Heisenberg Monte Carlo temperature scan with the model's ground state (4 spins and 152 couplings per cell, supercells of some thousands of spins): 6.2 min on 2 vCPUs (AMD EPYC).", "Together these used 80 vCPU-minutes."]}}